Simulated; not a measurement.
{"formula": "La3Y2Ir2", "space_group": "C2/m", "property": "plasma frequency and Fermi velocity", "method": {"name": "r²SCAN", "program": "The DFT code and BoltzTraP2 26.3.1", "known_error": "In our tests on 28 metals, its plasma frequencies missed the measured ones by 13% in the median and were mostly too high, most of all in the magnets Fe and FeSn, at 1.7 and 2.6 times the measured."}, "notes": ["BoltzTraP2 interpolated the bands from 2093 irreducible k-points. The sums over the Fermi surface are at 300 K, without spin–orbit coupling. The plasma frequency is Drude's, unscreened. All electrons are taken to have one mean free path λ, which isn't calculated. Correlations that make electrons heavier are left out."], "values": {"plasma_frequency_eV": 2.81, "rms_fermi_velocity_1e5_m_per_s": 3.22, "resistivity_times_mean_free_path_1e-16_ohm_m2": 21.6, "lowest_plasma_frequency_eV": 2.35, "highest_plasma_frequency_eV": 3.24, "resistivity_times_mean_free_path_along_best_axis_1e-16_ohm_m2": 16.2, "resistivity_times_mean_free_path_along_worst_axis_1e-16_ohm_m2": 31.4}, "structure": {"cell": {"a": 12.491, "b": 3.965, "c": 9.164, "beta": 115.52}, "sites": [["La", "2a", 0, 0, 0], ["La", "4i", 0.1138, 0, 0.4235], ["Y", "4i", 0.3213, 0, 0.1867], ["Ir", "4i", 0.3151, 0, 0.755]], "relaxed_in": "r²SCAN", "starting_structure": "a calculated one from the Alexandria database"}, "ground_state": {"method": "r²SCAN", "program": "dft", "energy_above_hull_meV_per_atom": 57, "magnetic_order": "none"}, "notes_on_the_results": {"notes": ["The plasma frequency is 3.24 eV along b, 2.76 at 7° from the normal to the ab plane and 2.35 at 7° from a, with a root mean square of 2.81. On their own k-mesh, these sums have 0.85 states per eV and atom at the Fermi level.", "The resistivity times λ is 16.2 × 10⁻¹⁶ Ω m² along b, 22.2 at 2° from the normal to the ab plane and 31.4 at 2° from a, with a harmonic mean of 21.6."]}, "run_times": {"this_property": ["r²SCAN single point with band energies, 8 runs (7 atoms, 240 k-points): from 9 s (bands at 111 k-points) to 33 s (bands at 1,047 k-points) on 16 vCPUs (AMD EPYC), summing to 2.8 min.", "BoltzTraP2, band interpolation and Boltzmann transport, 4 runs (7 atoms, 6 bands): from 3 s (111 irreducible k-points) to 19 s (2,093 irreducible k-points) on 4 vCPUs (AMD EPYC), summing to 29 s.", "Together these used 46 vCPU-minutes."]}}